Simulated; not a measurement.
{"formula": "SrCoIrO6", "space_group": "P312", "property": "Mössbauer parameters", "of": {"nucleus": "193Ir"}, "method": {"name": "r²SCAN", "program": "dft", "known_error": "These runs use the DFT code's usual PAW data, as the ground state did."}, "notes": ["The hyperfine field rests on the calculated magnetic order, leaves out its orbital and dipolar parts, which can be as large, and isn't given as a value. It has hardly been tested at this nucleus, and may be several times off.", "Spin–orbit coupling is left out, which can move the gradients at and beside Ir. In our tests it moved some heavy elements' by next to nothing, and Bi's in Bi₂Se₃ by over half.", "The gradients are those of the magnetic state, whose order, uneven filling of the orbitals or slight distortion can give a site a gradient or an asymmetry that the structure's symmetry forbids.", "The gradient at Ir depends on how its open d shell is filled, which spin–orbit coupling, left out here, can change. In our tests on four salts of Fe with nearly degenerate d orbitals, the splittings were mostly 1.6 to 3 times too large.", "The remaining notes are on the crystal's structure and ground state.", "The magnetic orders were compared without spin–orbit coupling, which is strong on Ir, and can change which is lowest.", "r²SCAN+U can choose the wrong magnetic order, or give one to a crystal that really has none."], "caution": "The crystal's structure or ground state is in some doubt; see the notes after the results.", "structure": {"cell": {"a": 5.039, "c": 5.351}, "sites": [["Sr", "1a", 0, 0, 0], ["Co", "1d", "1/3", "2/3", 0.5], ["Ir", "1f", "2/3", "1/3", 0.5], ["O", "6l", 0.0029, 0.3814, 0.6954]], "relaxed_in": "r²SCAN+U (U = 2.3 eV on Co)", "starting_structure": "a calculated one from the Alexandria database"}, "values": {"sites": {"Ir": {"isomer_shift_mm_per_s": 1.24, "quadrupole_splitting_mm_per_s": 1.78, "Vzz_1e21_V_per_m2": 11.2, "asymmetry": 0.38, "Vzz_axis": "at 40° to its shortest bond (to O)", "contact_hyperfine_field_T": null}}}, "ground_state": {"method": "r²SCAN+U", "program": "dft", "energy_above_hull_meV_per_atom": 26, "magnetic_order": "antiferromagnetic"}, "notes_on_the_results": {"notes": ["The parameters are for atoms at rest. Velocities are for the γ ray of 73 keV. They are calculated without the U, on the structure and in the magnetic order that r²SCAN+U gave. The splitting has the sign of eQVzz, for the ground level's tabulated quadrupole moment Q of +751 mb (Stone, IAEA, INDC(NDS)-0833, 2021).", "At Ir the calculation gives a contact hyperfine field of size 56.4 T.", "By Löwdin's projections in the DFT code, Ir's d orbitals hold 6.53 electrons, and dxy + dx²−y² − (dxz + dyz)/2 − dz² is +0.16, with z along the axis of Vzz. These counts move charge from anions to cations, so they compare only between sites with like neighbours, and to about 0.03 electron. A positive imbalance makes Vzz more positive, but uneven p orbitals, which aren't counted, often outweigh it.", "The isomer shift is against Ir metal, from the density at the nucleus by a straight line that is fitted to the measured shifts of 7 sites. So few sites make the known error itself unsure, and five of them are complex ions, which we calculated in salts of our own choice.", "The remaining notes are on the crystal's structure and ground state.", "In its magnetic order, a distortion strains the crystal by up to 1.2% and shifts atoms by up to 0.03 Å, which is averaged out in the structure that is given.", "The crystal comes out as a metal with its U, which suits insulators: a U favours moments, and an order of charges or orbitals that would open a gap can be missed.", "We don't give the band gap with spin–orbit coupling, which is in doubt."]}, "run_times": {"this_property": ["r²SCAN single point with electric field gradients (18 atoms, 864 k-points, spin-polarised): 3.8 min on 16 vCPUs (Intel Xeon).", "r²SCAN single point with electric field gradients on a coarser k-mesh as a check (18 atoms, 360 k-points, spin-polarised): 45 s on 16 vCPUs (Intel Xeon).", "r²SCAN single point (18 atoms, 36 k-points, spin-polarised): 83 s on 4 vCPUs (AMD EPYC).", "r²SCAN single point, 2 runs (18 atoms, 360 k-points, spin-polarised): 2.5 to 3.6 min each on 16 vCPUs (AMD EPYC).", "Together these used 2.9 vCPU-hours."]}}